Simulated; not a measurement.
{"formula": "In2Te2Se", "space_group": "Cc", "property": "point defect", "of": {"defect": "Sn on In's site", "site": ["In", "4a", 0.046, 0.2575, 0.5094]}, "method": {"name": "HSE06 supercell at one k-point, with the atoms held where r²SCAN+rVV10 left them after a search in PBEsol, and corrected for its size", "program": "VASP 6.6.1, with our DFT code for the band gap and the permittivities, and pydefect 0.10.1 for the correction", "known_error": "Twenty donors' levels were 0.13 eV from measured ones on average, but the eight deeper than 0.1 eV were 0.3 off and the worst 1.2."}, "notes": ["Charges from +1 to −1 were calculated, in a supercell of 50 atoms whose images lie 12.2 Å apart. There, at one mean-value k-point, away from Γ, VASP relaxed twelve defect structures with PBEsol, and then, with r²SCAN+rVV10, the best at each charge that the defect held. A relaxation stops, often at its first step in the second functional, once it is predicted to gain under 4 meV more in the first or 8 meV in the second, and that gain is counted. One that runs out of steps may have up to 50 meV left. The size correction (after Kumagai and Oba) uses a static permittivity of 10.8 to 15.1 by axis. Of two sites it is on the one that is lowest at a charge of +1, by 0.08 eV in PBEsol. Its other charges were started only there, and on another site its levels may differ.", "Only the nearest neighbours are listed, so longer bonds may be left out.", "The remaining notes are on the crystal's structure and ground state.", "The gap in r²SCAN+rVV10 is typically 20 to 30% too narrow, by our tests.", "With spin–orbit coupling a gap in r²SCAN+rVV10 is usually too narrow, so it needn't be nearer the real one than the gap without."], "caution": "Some of these results are doubtful; see the notes after them.", "structure": {"cell": {"a": 7.445, "b": 12.829, "c": 7.536, "beta": 109.44}, "sites": [["In", "4a", 0, 0.0895, 0], ["In", "4a", 0.046, 0.2575, 0.5094], ["Te", "4a", 0.1494, 0.2773, 0.9034], ["Te", "4a", 0.1939, 0.076, 0.3937], ["Se", "4a", 0.1397, 0.4185, 0.3629]], "relaxed_in": "r²SCAN+rVV10", "starting_structure": "a calculated one, made by putting other elements into a structure from the Materials Project or the Crystallography Open Database and relaxing it with the learned potential PET-OMat"}, "values": {"host_band_gap_eV": 1.69, "stable_charges": [1, 0, -1], "transition_levels": [{"charges": "+1/0", "above_valence_band_eV": 1.28, "below_conduction_band_eV": 0.41}, {"charges": "0/-1", "above_valence_band_eV": 1.35, "below_conduction_band_eV": 0.33}]}, "ground_state": {"method": "r²SCAN+rVV10", "program": "our DFT code", "energy_above_hull_meV_per_atom": 11, "magnetic_order": "none"}, "notes_on_the_results": {"notes": ["VASP then ran HSE06 on four of the defect's structures and on the perfect cell, with the atoms held. Those are the states that were stable in r²SCAN or might become so, and the hybrid hasn't tested any other charge. The valence-band top is the perfect cell's highest level, moved by r²SCAN's step from its k-point to the true top, and the gap of 1.7 eV is HSE06's by our DFT code. These values leave out spin–orbit coupling, which narrows the ground state's gap by 0.17 eV.", "As the Fermi level rises through the gap, the defect's charge goes from +1 to 0, then −1. (+1/0) lies 1.28 eV above the valence-band top and 0.41 eV below the conduction-band bottom. (0/−1) lies 1.35 eV above the valence-band top and 0.33 eV below the conduction-band bottom.", "Counting from the valence-band top, the study from r²SCAN+rVV10's energies, in the same gap, has (+1/0) at 1.08 eV; (0/−1) unsettled at 1.37 eV. That study's energy at a charge of 0 isn't plain r²SCAN's, whose self-interaction tends to spread a carrier. The trapped electron's energy is taken from its orbital, as calculated in the same structure without that carrier. Not all of that study's levels are settled.", "At a charge of +1, it has 1 Se at 2.52 Å and 3 Te at 2.82 Å, where In had 1 Se at 2.55 Å and 3 Te at 2.83 Å. At a charge of 0, with one unpaired electron and 87% of the atoms' spin on one Sn, three Te and one Se, it has 1 Se at 2.60 Å and 3 Te at 2.93 to 3.00 Å, where In had 1 Se at 2.55 Å and 3 Te at 2.83 Å. At a charge of −1, it has 1 Se at 2.66 Å and 3 Te at 3.03 to 3.18 Å, where In had 1 Se at 2.55 Å and 3 Te at 2.83 Å, and lies 0.6 Å off the site.", "With self-interaction taken out, the study in r²SCAN traps an electron 0.61 eV from the conduction-band bottom, at a charge of 0. Methods can differ by half an eV or more on such a carrier, even on one structure.", "The charge 0 is stable by only 0.04 eV, which is within this method's error, so it may not be stable at all."]}, "run_times": {"this_property": ["Our DFT code, r²SCAN single point, 2 runs (10 atoms): 18 s (3×3×3 k-mesh) and 29 s (5×5×5 k-mesh) on 4 vCPUs.", "Our DFT code, r²SCAN single point with band energies, 3 runs (10 atoms): from 8 s (3×3×3 k-mesh, bands at 5 k-points) to 52 s (3×3×3 k-mesh, bands at 76 k-points) on 4 vCPUs, summing to 79 s.", "Our DFT code, HSE06 single point with band energies (10 atoms, 60 k-points, bands at 3 k-points): 2.7 min on 32 vCPUs (Intel Xeon).", "Our DFT code, r²SCAN DFPT Γ-point phonons, permittivity and Born charges with their ground state (10 atoms, 84 k-points, 135-point k-mesh for the density and further k-points of its own for the field's response): 7.0 min on 4 vCPUs (AMD EPYC).", "pydefect, finite-size charge corrections, 20 runs: 2 to 3 s each on 4 vCPUs (AMD EPYC), summing to 48 s.", "Its runs, timed or not, include those on the perfect crystal, and the semilocal search for the defect's structures."]}}